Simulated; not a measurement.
{"formula": "Ge3Te4", "space_group": "R-3m", "property": "band gap", "method": {"name": "HSE06, without phonons or spin–orbit coupling", "program": "dft", "known_error": "In our tests HSE06 closed several narrow gaps, of up to 0.3 eV, and an optical one of 0.75 eV. A zero can also be false where the real crystal has a lower symmetry."}, "notes": ["The calculation keeps the crystal's symmetry, so it could miss a gap that needs orbitals or charges to order, or atoms to pair."], "values": {"band_gap_eV": 0.0, "band_gap_with_spin_orbit_eV": null}, "structure": {"cell": {"a": 4.01, "c": 41.085}, "sites": [["Ge", "3a", 0, 0, 0], ["Ge", "6c", 0, 0, 0.2431], ["Te", "6c", 0, 0, 0.1275], ["Te", "6c", 0, 0, 0.3752]], "relaxed_in": "r²SCAN+rVV10", "starting_structure": "a calculated one from the Alexandria database"}, "ground_state": {"method": "r²SCAN+rVV10", "program": "dft", "energy_above_hull_meV_per_atom": 29, "band_gap_eV": 0.0, "band_gap_with_spin_orbit_eV": 0.0, "magnetic_order": "none"}, "notes_on_the_results": {"notes": ["HSE06 with spin–orbit coupling wasn't run, since so plain a metal would have no gap with it either."]}, "run_times": {"this_property": ["HSE06 single point with band energies (7 atoms, 100 k-points, bands at 6 k-points): 68 s on 16 vCPUs (AMD EPYC)."]}}